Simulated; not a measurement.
{"formula": "LaTe", "space_group": "Fm-3m", "property": "electron–phonon coupling and superconductivity", "method": {"name": "Harmonic phonons and their coupling to the electrons by linear response in r²SCAN, without spin–orbit coupling, and then the isotropic Eliashberg equations, with an assumed μ* of 0.13, the conventional value (arXiv:cond-mat/9604124), which we take at the phonons' root mean square energy", "program": "dft", "known_error": "In our tests on 39 superconductors it gave 0.3 to 5.5 times the measured transition temperature, and typically 1.3 times, on 20 its λ was typically 1.5 times the value inferred from experiment, and a few metals that hardly superconduct, or don't, got transitions of up to 12 K."}, "notes": ["The mesh of phonons stands for a supercell 14 Å wide. The electrons' smearing of 0.4 eV, with which the phonons were calculated, can hide a weak charge-density wave. For the sums over the Fermi surface, the phonons and their coupling were interpolated onto a much denser mesh.", "Our own script gets the gap at 0 K, which is Δ and not 2Δ, from the isotropic transition by Mitrović's fit, the coherence length from that gap, and the penetration depth from λ and the plasma energy, as means over directions for a crystal without defects."], "caution": "Some of these results are doubtful; see the notes after them.", "values": {"electron_phonon_coupling_lambda": 0.48, "lambda_by_the_element_that_moves": {"La": 0.31, "Te": 0.17}, "three_lowest_branches_share_of_lambda_percent": 82, "most_strongly_coupled_share_of_the_zone_that_gives_half_of_lambda_percent": 40, "superconducting_temperature_K": 0.52, "superconducting_temperature_at_other_mu_star_K": {"0.10": 0.94, "0.16": 0.25}, "superconducting_temperature_anisotropic_K": 0.59, "superconducting_temperature_by_mcmillans_formula_K": 0.6, "superconducting_temperature_by_allen_and_dynes_formula_K": 0.62, "superconducting_gap_meV": 0.08, "london_penetration_depth_nm": 49, "coherence_length_nm": 1200, "sommerfeld_coefficient_with_phonon_enhancement_mJ_per_K2_per_mol_of_formula_units": 5.2, "states_of_both_spins_at_fermi_level_per_eV_per_atom": 0.74, "plasma_energy_eV": 4.9, "root_mean_square_fermi_speed_1e6_m_per_s": 0.66, "coupling_weighted_logarithmic_mean_phonon_energy_meV": 8.4, "coupling_weighted_root_mean_square_phonon_energy_meV": 10, "lambda_times_mean_square_phonon_energy_meV2": 49, "phonon_energy_below_which_half_of_lambda_lies_meV": 8.6, "highest_phonon_energy_meV": 18}, "measured": ["Measured: Sommerfeld coefficient 2.62 mJ/(K²·mol of atoms) (NaCl type, separated from specific heat at medium temperatures).", "Measured: superconducting temperature 1.48 K (NaCl type)."], "structure": {"cell": {"a": 6.462}, "sites": [["La", "4a", 0, 0, 0], ["Te", "4b", 0.5, 0.5, 0.5]], "relaxed_in": "r²SCAN+rVV10", "starting_structure": "a measured one from the Crystallography Open Database"}, "ground_state": {"method": "r²SCAN+rVV10", "program": "dft", "energy_above_hull_meV_per_atom": 0, "magnetic_order": "none"}, "notes_on_the_results": {"notes": ["The values aren't for the structure given, but for the one to which it relaxes again in r²SCAN without dispersion forces, where its volume is 1.5% larger.", "The density of states is averaged over much less than 0.1 eV, and a mean over that range differs from it.", "The anisotropic transition temperature is from equations that let the gap vary over the Fermi surface, and follow the density of states away from the Fermi level. At a quarter of that temperature, the middle 90% of the states at the Fermi level have gaps of 0.064 to 0.111 meV, a spread of 54% of their mean. With a transition under 1 K, that spread is unsure, and isn't among the values.", "With an eighth of the points on the mesh for the Fermi surface, λ comes out within 1%, and the transition within 0.1 K. The full mesh's density of states is within 3% of the converged one. The phonons' own mesh wasn't refined. The phonons were calculated directly at none of the wavevectors that would double the primitive cell, so an instability there could be missed."]}, "run_times": {"this_property": ["r²SCAN single point (2 atoms, 5×5×5 k-mesh): 4 s on 4 vCPUs (AMD EPYC).", "r²SCAN relaxation, 2 runs (2 atoms): 8 s (15×15×15 k-mesh, 3 steps) and 11 s (11×11×11 k-mesh, 4 steps) on 4 vCPUs (AMD EPYC).", "r²SCAN DFPT electron–phonon coupling with its ground state, Boltzmann resistivity and Eliashberg equations (2 atoms, 9×9×9 k-mesh, 3×3×3 q-mesh, 26×26×26 fine k- and q-mesh): 5.0 min on 16 vCPUs (AMD EPYC).", "Together these used 81 vCPU-minutes."]}}